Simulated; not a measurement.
{"formula": "SrIrTeO6", "space_group": "P312", "property": "Bader charges", "method": {"name": "r²SCAN, with Bader's analysis of the density", "program": "our DFT code", "known_error": "In our tests on over 100 crystals, our DFT code's and VASP's mean charges of an element differed by 0.01 e in the median, and by about 0.3 e at most, in perchlorates, where our DFT code's match a calculation with all the electrons."}, "notes": ["Sites are numbered by element in the order of the structure's list, and are given only where an element's atoms differ by 0.05 e or more.", "A range is over the atoms of one site, which the magnetic order or its distortion makes unlike.", "A Bader charge is not an oxidation state: in a salt it's usually smaller, and in an alloy it also counts how the atoms share the space.", "Our own script averages the atoms' charges, and gives any maximum of the density on a bond between two like atoms of a non-metal or metalloid to those atoms.", "The values leave out spin–orbit coupling.", "The remaining notes are on the crystal's structure and ground state.", "The ground state's two gaps alone don't show whether spin–orbit coupling has inverted the bands.", "The magnetic orders were compared without spin–orbit coupling, which is strong on Ir, and can change which is lowest.", "r²SCAN can choose the wrong magnetic order, or give one to a crystal that really has none."], "caution": "The crystal's structure or ground state is in some doubt; see the notes after the results.", "values": {"mean_charges_e": {"Sr": 1.72, "Ir": 1.82, "Te": 3.29, "O": -1.14}, "charges_of_unlike_sites_e": {"O": {"from": -1.16, "to": -1.1}}, "mean_basin_volumes_Å3": {"Sr": 17.8, "Ir": 12.6, "Te": 9.1, "O": 14.8}}, "structure": {"cell": {"a": 5.256, "c": 5.368}, "sites": [["Sr", "1a", 0, 0, 0], ["Ir", "1d", "1/3", "2/3", 0.5], ["Te", "1f", "2/3", "1/3", 0.5], ["O", "6l", 0.3753, 0.0071, 0.7008]], "relaxed_in": "r²SCAN", "starting_structure": "a calculated one, made by putting other elements into a structure from the Materials Project or the Crystallography Open Database and relaxing it with the learned potential PET-OMat"}, "ground_state": {"method": "r²SCAN", "program": "our DFT code", "energy_above_hull_meV_per_atom": 28, "magnetic_order": "antiferromagnetic", "kind_of_order_is_decided_in_this_method": false}, "notes_on_the_results": {"notes": ["The remaining notes are on the crystal's structure and ground state.", "The magnetic order is undecided, since the lowest states are too close to rank with confidence.", "A distortion to a lower symmetry strains the crystal by up to 1.5% and shifts atoms by up to 0.05 Å, which is averaged out in the structure that is given.", "Without a U, the gap in r²SCAN of a compound with moments on an open d shell can be several times too narrow."]}, "run_times": {"this_property": ["Our DFT code, r²SCAN single point with Bader charges (18 atoms, 147 k-points, spin-polarised): 20 s on 16 vCPUs (AMD EPYC)."]}}